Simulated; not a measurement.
{"formula": "NbPd2", "space_group": "Immm", "property": "phonon spectrum", "method": {"name": "harmonic phonons by finite displacements in r²SCAN", "program": "The DFT code for the forces and phonopy 4.13 for the interpolation, with our own scripts for the force constants and sums", "known_error": "In our tests on crystals that r²SCAN makes metals without moments, the entropy at 298 K was typically 2% from the measured one and at worst 13% too low (13 crystals), the highest optical frequency at Γ, without any longitudinal shift, typically 4% and at worst 14% (14), and the zone's boundary wasn't tested."}, "notes": ["The force constants are from frozen waves at 12 distinct wavevectors, on a superlattice that is at least 7 Å across.", "The electrons are smeared by 0.15 eV, which weakens any anomaly that comes from the Fermi surface.", "On a superlattice under 10 Å across the displacements may be off by 5% or more, since it has few of the long waves on which they rest.", "The sums over the modes are given whether or not the crystal survives to each temperature, and leave out anharmonicity, thermal expansion and the electrons' part.", "The k-points can move a metal's low modes far: in our tests a denser mesh raised one by half in one metal, and made a large imaginary one real in another.", "An instability that the Fermi surface causes between the calculated wavevectors could be missed, as could a weak one to a uniform strain.", "The Debye temperature is that of a Debye spectrum with the same mean frequency, and can lie far from the usual one, which rests on the sound waves.", "The dispersion's lines are in the reciprocal axes of the conventional cell, and run from Γ up to the wave that doubles the primitive cell. A point with * is interpolated, which is least sure for the lowest branches, and can make a real mode imaginary. On a superlattice under 10 Å across, a low mode with * can be off by half or more, as one was in our test of HfVGe.", "Wavevectors q are in the reciprocal axes of the conventional cell."], "structure": {"cell": {"a": 2.827, "b": 3.93, "c": 8.41}, "sites": [["Nb", "2a", 0, 0, 0], ["Pd", "4i", 0, 0, 0.3336]], "relaxed_in": "r²SCAN", "starting_structure": "a calculated one from the Materials Project"}, "values": {"has_imaginary_modes": false, "highest_frequency_cm-1": 241, "optical_frequencies_at_gamma_cm-1": [133, 137, 187, 188, 191, 195], "frequencies_at_zone_boundary_cm-1": {"q = (0, 0, 1)": [79, 88, 115, 133, 144, 144, 176, 203, 203], "q = (0, 1/2, 1/2)": [104, 105, 107, 111, 116, 139, 186, 206, 222], "q = (1/2, 1/2, 0)": [110, 115, 123, 164, 168, 180, 194, 198, 222], "q = (1/2, 0, 1/2)": [123, 143, 151, 152, 156, 165, 192, 194, 240]}, "dispersion_cm-1": {"(ζ, 0, 0)": {"ζ = 0": [0, 0, 0, 133, 137, 187, 188, 191, 195], "ζ = 1/4*": [61, 93, 129, 153, 153, 173, 179, 184, 194], "ζ = 1/2": [115, 145, 150, 154, 156, 165, 185, 197, 241], "ζ = 3/4*": [107, 124, 132, 144, 151, 156, 190, 191, 195], "ζ = 1": [79, 88, 115, 133, 144, 144, 176, 203, 203]}, "(0, ζ, 0)": {"ζ = 0": [0, 0, 0, 133, 137, 187, 188, 191, 195], "ζ = 1/4*": [64, 69, 100, 125, 130, 145, 163, 208, 218], "ζ = 1/2": [95, 106, 106, 116, 125, 134, 181, 206, 222], "ζ = 3/4*": [86, 92, 94, 125, 137, 161, 197, 198, 202], "ζ = 1": [79, 88, 115, 133, 144, 144, 176, 203, 203]}, "(0, 0, ζ)": {"ζ = 0": [0, 0, 0, 133, 137, 187, 188, 191, 195], "ζ = 1/4*": [22, 32, 56, 127, 140, 180, 189, 195, 196], "ζ = 1/2": [43, 65, 102, 116, 142, 167, 184, 199, 202], "ζ = 3/4*": [63, 95, 101, 134, 143, 149, 178, 202, 205], "ζ = 1": [79, 88, 115, 133, 144, 144, 176, 203, 203]}}, "density_of_states": {"bin_width_cm-1": 20, "percent_of_modes": [0, 0, 1, 3, 6, 13, 16, 16, 13, 19, 10, 2, 0]}, "mean_frequency_cm-1": 152, "mean_frequency_by_element_cm-1": {"Nb": 163, "Pd": 146}, "debye_temperature_of_the_mean_frequency_K": 291, "widest_gap_cm-1": 0, "zero_point_energy_meV_per_atom": 28.2, "vibrational_free_energy_meV_per_atom": {"50 K": 28, "100 K": 24, "200 K": 5, "298 K": -26, "600 K": -163, "1000 K": -405}, "vibrational_entropy_J_per_K_mol_atoms": {"50 K": 2.8, "100 K": 11.2, "200 K": 25.2, "298 K": 34.4, "600 K": 51.5, "1000 K": 64.1}, "isochoric_heat_capacity_J_per_K_mol_atoms": {"50 K": 7.2, "100 K": 16.9, "200 K": 22.5, "298 K": 23.8, "600 K": 24.7, "1000 K": 24.8}, "isochoric_specific_heat_at_298_K_J_per_g_K": 0.233, "mean_on_site_force_constant_N_per_m": {"Nb": 155, "Pd": 144}, "rms_displacement_along_one_axis_at_298_K_Å": {"Nb": 0.067, "Pd": 0.069}, "rms_displacement_along_one_axis_at_0_K_Å": {"Nb": 0.035, "Pd": 0.035}, "rms_displacement_by_axis_at_298_K_Å": {"Nb": {"a": 0.074, "b": 0.062, "c": 0.064}, "Pd": {"a": 0.071, "b": 0.069, "c": 0.066}}}, "ground_state": {"method": "r²SCAN", "program": "dft", "energy_above_hull_meV_per_atom": 0, "magnetic_order": "none"}, "notes_on_the_results": {"notes": ["The zone's boundary is listed only where a wave doubles the cell. The softest mode there has 100% of its kinetic energy on Pd, and moves the atoms mostly along a. Pd moves furthest.", "The spectrum has no gap wider than 6 cm⁻¹."]}, "run_times": {"this_property": ["r²SCAN single point (3 atoms, 3,072 k-points): 14 s on 4 vCPUs (Intel Xeon).", "r²SCAN single point, 38 runs: from 10 s (3 atoms, 3,072 k-points) to 2.0 min (12 atoms, 768 k-points) on 16 vCPUs, summing to 29 min.", "phonopy, phonon spectrum and thermal properties from given force constants (3 atoms): 2 s on 4 vCPUs (Intel Xeon).", "phonopy, phonon density of states from given force constants (3 atoms): 1 s on 4 vCPUs (Intel Xeon).", "phonopy, phonon dispersion from given force constants (3 atoms): 2 s on 4 vCPUs (Intel Xeon).", "Together these used 7.9 vCPU-hours."]}}